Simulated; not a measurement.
{"material": "amorphous SiO₂/largely crystalline HfO₂ with an oxide layer of V", "family": "dipole layers between amorphous silica and largely crystalline hafnia", "design": {"dopant": "V", "codopant": null, "share": 50}, "added_cations_1e14_per_cm2": {"V": 7.26}, "method": "Learned potentials made this structure. NEP89 quenched the two films, and PET-MAD relaxed them, and then, with every mass set to 25 u, melted the middle of the stack at 5000 K, held it at 3200 K for 4.5 ps, cooled it to 1400 K in 9 ps and then to 100 K, and relaxed it. r²SCAN at 500 eV (PAW, Γ point, dipole correction) then relaxed it for up to 12 steps, towards 0.12 eV/Å. Atoms tagged 0 stayed where the potentials put them, and those tagged 2 moved as one body. The undoped stacks' and crystalline oxides' values were calculated beforehand in the DFT code, with the same PAW files. A threshold shift is the vacuum step of a blank, which is the same stack with a layer of HfO₂, less this stack's.", "check_against_measurements": "This method missed its check: for six elements, differences between mean shifts were 0.32 V off, where 0.25 was allowed and predicting no change gives 0.44. That supports a large change's direction, and not its size. The other quantities are unchecked. No measured shift was compared for V.", "limits": "There is no silicon channel, gate metal or fixed charge, and the layer was put at the interface by hand. The potentials have no explicit long-range electrostatics. PET-MAD's energies favour large dipoles more than r²SCAN's do, so it probably exaggerates differences between layers. The slab's free faces can set its gap. The melt's height is fixed by an assumed volume for each oxide, which the added thickness mostly repeats.", "note": "This is one small glass. Its step scatters from glass to glass by 0.6 to 1.2 V, depending on the layer, so only the mean of many is a prediction. A state's shares are as the DFT code divides it among the atoms, and another division would give other shares.", "zero_of_the_shifts": "The blank only adds HfO₂ to HfO₂, which should shift nothing, yet its vacuum step lies 0.26 ± 0.05 V from that of the stack with no layer, for an unknown cause. So the zero of these shifts is unsure by about that much, and those from the blank were mostly more negative than the measured ones.", "threshold_shift_of_all_cells_V": {"mean": -0.254, "standard_error": 0.067, "cells": 125, "mean_from_the_stack_with_no_layer": 0.003}, "r2SCAN": {"vacuum_step_hafnia_less_silica_eV": -1.499, "slab_gap_eV": 2.185, "highest_filled_state_shares": {"Si": 0.0, "O": 0.95, "Hf": 0.05, "V": 0.0}, "lowest_empty_state_shares": {"Si": 0.01, "O": 0.27, "Hf": 0.01, "V": 0.72}, "threshold_shift_V": -0.643, "largest_force_left_eV_per_angstrom": 0.066, "dopants": {"V": {"effective_coordination_number": 3.73, "oxygen_bond_angstrom": 1.714, "share_of_its_oxygens_on_Si": 0.27, "share_of_its_oxygens_on_Hf": 0.6}}, "Si_O_Si_bridges": 43, "oxygens_on_one_Si": 10, "O_O_bonds": 0}, "structure_from_the_learned_potentials": {"cell_angstrom": [10.5, 10.5, 30.0], "elements": "Si Si O O O Si O Si Si O O Si O O Si O O O O O O Si O O Si Si Si Si O O O Si O O O O Si O Si O O O O O Si O O O Si O O Si O Si O O Si O O O Si O Si O O O O O Si O Si O Hf O Hf O O O O O O O O O Hf Hf Hf Hf O O O O O O O Hf Hf Hf O O O O O Hf Hf O O O O Hf O Hf O O O Hf O Hf Hf O Hf O O Hf O O O O Hf Hf Hf O Hf O O O O O Hf O Hf O O O O O O O O O V V V O O O O V V O O O O O O O V O O O V V", "tags": "1101001110111000010010110100001001100010000000110111110001011111001110111111111111212121212221121122212222212222121221221212122121211121211112221111111111111111111111111111", "positions_angstrom": [[7.608, 10.437, 13.908], [5.598, 7.446, 9.502], [6.332, 1.3, 5.184], [5.869, 8.051, 10.97], [5.314, 8.679, 8.391], [4.929, 1.329, 6.038], [5.635, 2.48, 10.055], [7.277, 2.775, 9.933], [2.669, 0.976, 13.151], [9.841, 3.925, 6.911], [7.582, 3.146, 11.458], [10.135, 0.751, 12.301], [1.305, 3.512, 11.553], [1.359, 10.039, 5.431], [8.41, 9.022, 7.378], [3.289, 8.158, 5.611], [5.456, 6.79, 6.407], [0.422, 6.703, 16.099], [3.045, 9.826, 7.624], [9.927, 9.384, 6.949], [4.375, 6.46, 9.964], [8.284, 3.799, 7.373], [1.126, 7.649, 18.722], [1.221, 0.516, 12.54], [10.483, 0.13, 6.076], [8.366, 6.357, 12.827], [7.74, 1.018, 5.958], [6.879, 6.454, 7.102], [4.402, 2.863, 6.118], [0.426, 1.409, 6.946], [3.013, 2.529, 9.83], [3.821, 6.833, 6.39], [3.861, 0.31, 5.347], [3.807, 1.374, 12.03], [7.916, 3.222, 14.167], [8.003, 7.577, 6.773], [0.567, 2.962, 7.337], [3.082, 6.84, 7.868], [1.706, 3.491, 9.998], [7.867, 2.301, 6.945], [8.279, 9.181, 8.97], [9.19, 0.723, 5.205], [6.716, 6.516, 8.721], [3.444, 5.372, 5.764], [4.472, 10.071, 8.397], [1.948, 3.514, 6.763], [7.4, 10.054, 11.175], [4.287, 0.164, 9.876], [2.856, 9.693, 5.993], [6.954, 9.019, 13.393], [7.945, 1.372, 9.428], [3.315, 5.729, 9.01], [5.428, 3.612, 13.555], [8.597, 3.414, 12.684], [8.104, 3.951, 8.964], [0.556, 2.949, 8.955], [3.469, 4.04, 6.713], [6.241, 7.028, 17.275], [7.447, 10.14, 6.74], [7.583, 0.267, 15.485], [7.116, 8.608, 11.819], [2.388, 2.358, 13.977], [9.472, 6.749, 15.361], [8.254, 7.462, 11.631], [3.98, 4.497, 8.218], [5.157, 0.792, 7.571], [2.022, 5.084, 9.704], [9.852, 0.197, 10.777], [4.246, 1.684, 10.474], [7.414, 4.981, 6.677], [8.431, 10.454, 10.018], [9.143, 10.488, 13.353], [3.732, 1.588, 17.038], [9.411, 2.849, 21.203], [4.948, 9.775, 18.766], [6.024, 2.512, 21.157], [6.665, 10.486, 20.363], [4.21, 7.879, 18.881], [3.429, 2.764, 18.723], [0.426, 2.842, 19.137], [7.949, 2.046, 19.187], [2.378, 5.503, 20.736], [2.42, 9.59, 24.807], [4.629, 5.377, 19.341], [2.418, 2.906, 23.282], [1.982, 4.212, 19.25], [5.917, 8.155, 23.288], [7.719, 6.953, 20.698], [4.168, 6.752, 22.802], [5.892, 7.707, 21.097], [9.419, 9.586, 24.812], [7.668, 9.274, 22.995], [2.417, 1.53, 24.754], [0.085, 5.288, 19.626], [6.579, 1.12, 13.333], [4.17, 0.241, 24.379], [7.528, 1.11, 17.288], [4.962, 5.669, 13.901], [2.418, 6.78, 24.757], [0.668, 9.274, 22.992], [0.671, 6.753, 22.801], [9.51, 0.34, 17.61], [0.668, 4.024, 22.989], [5.918, 2.907, 23.282], [7.669, 0.24, 24.38], [2.416, 4.339, 24.808], [7.666, 6.754, 22.801], [3.566, 10.192, 17.387], [4.167, 1.503, 22.798], [7.669, 5.49, 24.381], [0.671, 1.502, 22.796], [9.418, 2.906, 23.282], [6.909, 9.608, 17.868], [5.92, 4.335, 24.811], [5.526, 1.214, 18.041], [4.168, 5.49, 24.383], [7.67, 1.502, 22.797], [4.062, 6.803, 20.637], [0.669, 5.49, 24.38], [9.419, 6.777, 24.755], [0.436, 1.522, 20.678], [4.169, 4.024, 22.994], [0.973, 9.234, 16.667], [9.418, 8.156, 23.286], [9.203, 0.362, 20.88], [4.171, 9.276, 22.991], [9.418, 1.526, 24.75], [6.847, 6.116, 13.378], [2.419, 8.156, 23.285], [4.21, 1.977, 20.549], [0.669, 0.241, 24.378], [1.096, 0.16, 19.293], [4.284, 6.172, 17.537], [2.436, 8.0, 21.17], [5.918, 9.584, 24.816], [3.974, 0.122, 20.222], [9.419, 4.337, 24.809], [9.207, 2.609, 16.634], [0.794, 6.908, 20.655], [7.832, 5.086, 20.451], [9.053, 3.922, 19.452], [5.919, 1.524, 24.749], [7.669, 4.024, 22.992], [5.916, 6.775, 24.757], [8.334, 7.522, 18.831], [2.398, 5.434, 17.744], [9.054, 4.949, 12.442], [0.87, 4.61, 14.095], [5.272, 9.145, 15.536], [9.501, 7.766, 21.184], [0.678, 0.251, 17.637], [3.837, 8.802, 14.98], [8.21, 3.84, 16.244], [3.286, 4.986, 13.002], [8.829, 5.297, 15.464], [9.773, 2.317, 12.513], [4.785, 5.339, 15.789], [7.684, 1.185, 20.782], [1.459, 7.655, 17.087], [6.702, 2.834, 16.245], [3.129, 10.236, 14.138], [8.637, 7.93, 16.121], [3.106, 7.671, 16.378], [4.102, 7.566, 13.856], [2.317, 2.631, 21.097], [9.427, 7.125, 13.816], [1.948, 3.912, 13.17], [8.024, 4.55, 17.781], [4.713, 1.787, 15.307], [1.598, 1.453, 16.869], [6.103, 2.403, 14.431], [7.533, 8.026, 17.455]]}, "structure_after_r2SCAN": {"cell_angstrom": [10.5, 10.5, 30.0], "elements": "Si Si O O O Si O Si Si O O Si O O Si O O O O O O Si O O Si Si Si Si O O O Si O O O O Si O Si O O O O O Si O O O Si O O Si O Si O O Si O O O Si O Si O O O O O Si O Si O Hf O Hf O O O O O O O O O Hf Hf Hf Hf O O O O O O O Hf Hf Hf O O O O O Hf Hf O O O O Hf O Hf O O O Hf O Hf Hf O Hf O O Hf O O O O Hf Hf Hf O Hf O O O O O Hf O Hf O O O O O O O O O V V V O O O O V V O O O O O O O V O O O V V", "tags": "1101001110111000010010110100001001100010000000110111110001011111001110111111111111212121212221121122212222212222121221221212122121211121211112221111111111111111111111111111", "positions_angstrom": [[7.926, 10.35, 13.878], [5.628, 7.458, 9.51], [6.332, 1.3, 5.184], [6.02, 8.01, 10.976], [5.314, 8.679, 8.391], [4.929, 1.329, 6.038], [5.702, 2.499, 10.015], [7.34, 2.769, 9.928], [2.852, 0.947, 13.072], [9.841, 3.925, 6.911], [7.679, 3.15, 11.443], [10.347, 0.682, 12.17], [1.479, 3.492, 11.558], [1.359, 10.039, 5.431], [8.41, 9.022, 7.378], [3.289, 8.158, 5.611], [5.456, 6.79, 6.407], [0.877, 6.736, 15.894], [3.045, 9.826, 7.624], [9.927, 9.384, 6.949], [4.387, 6.49, 9.971], [8.284, 3.799, 7.373], [1.547, 7.659, 18.606], [1.438, 0.479, 12.392], [10.483, 0.13, 6.076], [8.658, 6.313, 12.704], [7.74, 1.018, 5.958], [6.879, 6.454, 7.102], [4.402, 2.863, 6.118], [0.426, 1.409, 6.946], [3.056, 2.507, 9.76], [3.821, 6.833, 6.39], [3.861, 0.31, 5.347], [3.979, 1.442, 11.992], [8.24, 3.219, 14.08], [8.003, 7.577, 6.773], [0.567, 2.962, 7.337], [3.082, 6.84, 7.868], [1.754, 3.474, 9.969], [7.867, 2.301, 6.945], [8.279, 9.181, 8.97], [9.19, 0.723, 5.205], [6.716, 6.516, 8.721], [3.444, 5.372, 5.764], [4.472, 10.071, 8.397], [1.948, 3.514, 6.763], [7.54, 10.032, 11.198], [4.32, 0.164, 9.875], [2.856, 9.693, 5.993], [7.248, 8.935, 13.386], [8.027, 1.368, 9.448], [3.334, 5.742, 9.013], [5.752, 3.556, 13.488], [8.822, 3.388, 12.555], [8.104, 3.951, 8.964], [0.556, 2.949, 8.955], [3.469, 4.04, 6.713], [6.657, 7.039, 17.046], [7.447, 10.14, 6.74], [7.99, 0.178, 15.452], [7.303, 8.552, 11.793], [2.536, 2.294, 13.937], [9.898, 6.717, 15.205], [8.454, 7.433, 11.534], [3.98, 4.497, 8.218], [5.157, 0.792, 7.571], [2.044, 5.073, 9.694], [9.996, 0.115, 10.669], [4.316, 1.705, 10.414], [7.414, 4.981, 6.677], [8.52, 10.441, 10.002], [9.438, 10.404, 13.274], [4.138, 1.59, 17.013], [9.901, 2.884, 21.116], [5.391, 9.792, 18.719], [6.525, 2.547, 21.072], [7.17, 10.526, 20.284], [4.679, 7.878, 18.792], [3.9, 2.797, 18.659], [0.902, 2.866, 19.05], [8.438, 2.064, 19.092], [2.857, 5.54, 20.657], [2.919, 9.628, 24.72], [5.096, 5.383, 19.245], [2.916, 2.944, 23.195], [2.451, 4.246, 19.18], [6.416, 8.193, 23.201], [8.212, 6.981, 20.61], [4.667, 6.789, 22.715], [6.384, 7.739, 21.0], [9.918, 9.624, 24.725], [8.166, 9.311, 22.908], [2.916, 1.568, 24.667], [0.564, 5.318, 19.557], [6.902, 1.053, 13.34], [4.669, 0.278, 24.292], [7.976, 1.072, 17.224], [5.273, 5.602, 13.826], [2.917, 6.818, 24.67], [1.167, 9.311, 22.905], [1.17, 6.79, 22.714], [9.976, 0.315, 17.558], [1.167, 4.061, 22.902], [6.417, 2.945, 23.195], [8.168, 0.277, 24.293], [2.914, 4.376, 24.722], [8.165, 6.791, 22.714], [3.94, 10.216, 17.437], [4.666, 1.54, 22.711], [8.167, 5.528, 24.294], [1.169, 1.539, 22.709], [9.917, 2.944, 23.195], [7.351, 9.566, 17.807], [6.418, 4.372, 24.724], [5.976, 1.191, 17.961], [4.666, 5.528, 24.296], [8.168, 1.54, 22.71], [4.551, 6.823, 20.552], [1.168, 5.527, 24.293], [9.917, 6.815, 24.668], [0.937, 1.558, 20.594], [4.667, 4.062, 22.907], [1.438, 9.242, 16.559], [9.917, 8.194, 23.199], [9.711, 0.403, 20.81], [4.67, 9.314, 22.904], [9.917, 1.564, 24.664], [7.168, 6.046, 13.314], [2.918, 8.194, 23.198], [4.71, 2.012, 20.481], [1.168, 0.278, 24.291], [1.574, 0.176, 19.232], [4.73, 6.18, 17.457], [2.93, 8.031, 21.068], [6.416, 9.622, 24.729], [4.487, 0.151, 20.206], [9.918, 4.374, 24.722], [9.669, 2.539, 16.426], [1.28, 6.945, 20.566], [8.31, 5.115, 20.375], [9.53, 3.958, 19.373], [6.418, 1.562, 24.662], [8.168, 4.062, 22.905], [6.414, 6.813, 24.67], [8.731, 7.419, 18.682], [2.829, 5.484, 17.665], [9.333, 4.904, 12.274], [1.126, 4.606, 14.067], [5.55, 9.291, 15.418], [9.988, 7.804, 21.08], [1.147, 0.24, 17.573], [4.161, 8.806, 14.848], [8.66, 3.776, 16.112], [3.563, 4.906, 12.988], [9.246, 5.277, 15.374], [9.929, 2.238, 12.321], [5.135, 5.283, 15.705], [8.193, 1.224, 20.698], [1.884, 7.646, 16.971], [7.134, 2.774, 16.18], [3.359, 10.194, 14.01], [9.095, 7.909, 15.999], [3.54, 7.685, 16.293], [4.509, 7.546, 13.779], [2.804, 2.675, 21.016], [9.768, 7.066, 13.654], [2.185, 3.876, 13.148], [8.514, 4.466, 17.672], [5.062, 1.791, 15.271], [2.006, 1.483, 16.816], [6.455, 2.38, 14.389], [7.965, 8.001, 17.314]]}, "run_times": ["melt and quench of 2 cells with the learned potential PET-MAD, 64 runs (172 atoms): 2,081 to 5,936 s each on 4 vCPUs (AMD EPYC, Intel Xeon).", "r²SCAN relaxation, 128 runs (172 atoms): 104 to 733 s each on 16 vCPUs (AMD EPYC, Intel Xeon).", "HSE06 single point, 4 runs (172 atoms): 557 to 805 s each on 16 vCPUs (AMD EPYC)."]}